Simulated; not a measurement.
{"property": "XPS core-level shifts at a defect", "host": "hafnon, HfSiO₄", "formula": "HfSiO4", "space_group": "I4_1/amd", "defect": "N on a site of O next to a vacancy of O", "symbol": "N_O–v_O(+1)", "charge": 1, "series": ["Core-level shifts of N in hafnon, HfSiO₄", "Core-level shifts of the host's atoms around a guest on a site of O next to a vacancy of O in hafnon, HfSiO₄"], "method": "Every value is calculated by DFT, and not measured, in the plane-wave PAW program VASP 6.6.1. The cell has 180 sites, on a lattice from r²SCAN in our DFT code, with one mean-value k-point, a cutoff of 410 eV and the PAW files Hf_sv_GW, N, O and Si_GW. The start is the lowest state of this charge in an earlier search of many sites, shapes and spins, in r²SCAN and HSE06. Its relaxation is in the meta-GGA r²SCAN, as a closed shell. That state's bonds, charges and core levels are used to choose at most three atoms, within 5.5 Å of the defect. On that structure, r²SCAN, the screened hybrid HSE06 and the GGA PBEsol give each one's binding energy as the difference of two total energies (ΔSCF), without and with a whole core hole. Its electron leaves the cell, the valence electrons relax, and the atoms and the other core electrons are held. The hole has no spin, and there is no spin–orbit coupling. Such an energy holds a constant of the PAW file, so only its shift is given, from a reference in the same supercell. Our own code aligns each cell with the perfect one by its far atoms' core levels, and takes out the potential of a charged defect's images, as Kumagai and Oba's point charges (Phys. Rev. B 89, 195205) in the crystal's calculated static permittivity. Bader charges are from critic2, with the smooth valence density summed in the whole density's basins, so they can differ from all-electron ones. The warm-ups start from neutral atoms' density, which in a charged cell draws a harmless warning from VASP's mixer (BRMIX).", "definitions": "A positive shift is to a higher binding energy. It's that between two peaks of one sample, with one Fermi level, in the limit of few defects. A defect that moves the Fermi level also moves all the peaks together, which isn't counted. A charged defect's own potential is counted, with no screening by free carriers or by a nearby defect of the other sign. The initial-state part is from the Kohn–Sham core level in the ground state, and the screening part is the rest, which is negative where the electrons screen the hole better than at the reference. The final state is the one that an SCF with a closed shell reached, and there are no satellites, widths or intensities. Few atoms lie beside a dilute defect, so a shift doesn't show that its peak could be seen. A small v is a vacancy.", "lab_check": "This method missed its lab check, whose mark was a mean miss of 25%. On 36 shifts of a host's atom with one or two known bonds changed, r²SCAN's mean miss was 0.63 eV, or 56% of the measured shifts' mean size (59% in HSE06 and 52% in PBEsol). Of the 34 that were measured at 0.3 eV or more, it gave 33 the right sign and 1 almost no shift, but it gave the smaller shift of Si–H in silicon the wrong sign. All are lines of O, C, Si, Ge or As, so no metal's line was checked, and none was measured at a lone defect in a bulk crystal. They are of the same bond at a surface, at an interface or in a film, where its strain, screening and charge differ. Our shift was too large in 13 of the 14 where our defect was charged (mostly O–H), and too small in 15 of the 22 where it was neutral. On 6 shifts between two forms of a guest, mostly in heavily doped or implanted samples, r²SCAN's mean miss was 2.55 eV (89%), with every sign right. Most of that miss is from two shifts in SiO₂ between forms of opposite charge, which it made about 2.5 times too large.", "known_error": "In our tests in r²SCAN, a cell about twice as large moved 35 shifts at 16 charged defects by a mean 0.02 eV (1.5% of their mean size) and at most 0.08, and 12 shifts at 6 neutral ones by a mean 0.04 eV (6%) and at most 0.15, at a deep defect in silicon. A cutoff of 600 eV with harder PAW files for the light elements moved 20 shifts by a mean 0.01 eV (0.7%). Like atoms' core levels in the perfect cells differ by up to 0.04 eV, and mostly by under 0.01, so a shift of under 0.1 eV means little. Searching 61 defects again, with three times the random moves, found a lower state at 7 of their 183 stable charges (4%).", "notes": ["In our tests on a few gas molecules, this PAW file for Hf, with its frozen core, made Hf 4f shifts from the HfO₂ molecule's line about 0.3 eV (19%) larger than all-electron ΔSCF's in PySCF."], "lines": [{"line": "N 1s", "atom": "N1", "which": "the defect's own N", "neighbours_in_r²SCAN": "1 Si at 1.63 Å and 2 Hf at 2.15 Å", "Bader_charge_in_r²SCAN_e": -1.96, "against": "the line of N_O(-1) in the same crystal", "shift_eV": {"r²SCAN": 1.25, "HSE06": 1.25, "PBEsol": 1.18}, "agreement_between_methods": "The three methods agree on the sign. They span 0.07 eV, or 6% of their mean size.", "parts_in_r²SCAN_eV": {"initial_state": 1.28, "screening": -0.03}, "alignment_and_images_included_in_r²SCAN_eV": 0.48, "reference_sites_in_r²SCAN": [{"neighbours": "1 Si at 1.64 Å and 2 Hf at 2.02 to 2.14 Å", "Bader_charge_e": -1.89}]}, {"line": "Hf 4f", "atom": "Hf4", "which": "the Hf whose bonds the defect changes most, or one of several such, which is on or near a site of its own, 2.2 Å from the nearest part of the defect", "neighbours_in_r²SCAN": "6 O at 2.03 to 2.27 Å and 1 N at 2.15 Å", "Bader_charge_in_r²SCAN_e": 2.69, "against": "the line of Hf in the perfect crystal", "shift_eV": {"r²SCAN": -0.01, "HSE06": -0.01, "PBEsol": 0.02}, "agreement_between_methods": "The three methods agree that it's within 0.1 eV of zero. They span 0.03 eV.", "parts_in_r²SCAN_eV": {"initial_state": 0.04, "screening": -0.05}, "alignment_and_images_included_in_r²SCAN_eV": 0.2, "reference_sites_in_r²SCAN": [{"neighbours": "8 O at 2.12 to 2.26 Å", "Bader_charge_e": 2.74}]}, {"line": "O 1s", "atom": "O17", "which": "the O whose bonds the defect changes most, or one of several such, which is on or near a site of its own, 3.0 Å from the nearest part of the defect", "neighbours_in_r²SCAN": "2 Si at 1.65 to 1.83 Å and 1 Hf at 2.25 Å", "Bader_charge_in_r²SCAN_e": -1.6, "against": "the line of O in the perfect crystal", "shift_eV": {"r²SCAN": 1.14, "HSE06": 1.14, "PBEsol": 1.06}, "agreement_between_methods": "The three methods agree on the sign. They span 0.08 eV, or 7% of their mean size.", "parts_in_r²SCAN_eV": {"initial_state": 1.05, "screening": 0.09}, "alignment_and_images_included_in_r²SCAN_eV": 0.19, "reference_sites_in_r²SCAN": [{"neighbours": "1 Si at 1.62 Å and 2 Hf at 2.12 to 2.26 Å", "Bader_charge_e": -1.48}]}], "structure_in_r²SCAN": {"shape": "One N lies on a 3-fold site of O, with 1 Si at 1.63 Å and 2 Hf at 2.15 Å. A 3-fold site of O is empty, 2.40 Å from the N. Of the host's other atoms, these have drawn together: Si–O from 3.30 to 1.83 Å.", "largest_force_eV_per_Å": 0.03, "triplet_above_the_closed_shell_at_this_structure_and_k_point_eV": 3.93, "nearest_and_most_shifted_atoms": {"columns": "atom, x, y and z (Å from the defect's middle), Bader charge (e), and initial-state shift (eV; Hf 4f, N 1s, O 1s and Si 2p) from its own site in the perfect crystal, or for one of the defect's own atoms from its reference", "rows": ["N1 -0.001 -1.199 0.013 -1.96 +1.28", "Si2 -0.004 -0.680 -1.531 +3.10 -0.01", "Hf3 0.000 -3.299 0.462 +2.68 -0.17", "Hf4 0.002 -0.177 1.908 +2.69 +0.04", "O5 0.000 2.029 2.120 -1.50 +0.53", "Hf6 0.004 3.455 0.388 +2.70 +0.59", "O7 0.002 -2.148 2.389 -1.46 +0.39", "O8 1.230 0.164 -2.171 -1.47 -0.04", "O9 -1.238 0.160 -2.178 -1.47 -0.04", "O10 -1.190 3.233 -1.466 -1.48 +0.50", "O11 1.199 3.241 -1.465 -1.48 +0.50", "O12 2.056 0.053 1.480 -1.48 +0.18", "O13 -2.057 0.046 1.479 -1.48 +0.19", "O14 -1.231 -3.473 -1.441 -1.48 +0.13", "O15 1.234 -3.476 -1.441 -1.48 +0.14", "O16 -2.064 3.264 0.803 -1.48 +0.32", "O17 0.001 -1.805 -2.970 -1.60 +1.05", "Si18 -0.002 3.195 3.307 +3.18 +0.54", "O19 0.008 5.418 -0.004 -1.45 +0.71", "O20 0.009 -4.370 -3.737 -1.50 +0.63"]}, "references": {"N_O(-1)": "One N lies on a 3-fold site of O, with 1 Si at 1.64 Å and 2 Hf at 2.02 to 2.14 Å."}, "primitive_cell_Å": ["3.2906 3.2906 2.9854", "-3.2906 -3.2906 2.9854", "3.2906 -3.2906 -2.9854"], "supercell_matrix": [[3, 1, 1], [-1, 0, 2], [-2, -3, -2]], "nearest_image_Å": 13.7}, "run_times": ["r²SCAN relaxation in VASP, with core levels and a triplet's single point, 2 runs (179 to 180 atoms): 1,407 to 1,528 s each on 16 vCPUs (AMD EPYC, Intel Xeon).", "r²SCAN relaxation of the perfect cell in VASP, with core levels (180 atoms): 632 s on 16 vCPUs (AMD EPYC).", "r²SCAN single point in VASP, and its Bader charges in critic2, 3 runs (179 to 180 atoms): 389 to 599 s each on 16 vCPUs (AMD EPYC, Intel Xeon).", "r²SCAN single points without a core hole and with each, in VASP, from a semilocal warm-up, 4 runs (179 to 180 atoms): 564 to 2,898 s each on 16 vCPUs (AMD EPYC).", "HSE06 single point without a core hole, in VASP, from a semilocal warm-up, 3 runs (179 to 180 atoms): 2,221 to 2,858 s each on 16 vCPUs (AMD EPYC).", "HSE06 single point with a core hole, in VASP, from a semilocal warm-up, 6 runs (179 to 180 atoms): 1,911 to 3,436 s each on 16 vCPUs (AMD EPYC).", "PBEsol single points without a core hole and with each, in VASP, from a semilocal warm-up, 4 runs (179 to 180 atoms): 298 to 1,432 s each on 16 vCPUs (AMD EPYC).", "PBEsol single point without a core hole, in VASP, from a semilocal warm-up (180 atoms): 259 s on 16 vCPUs (AMD EPYC)."]}